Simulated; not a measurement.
{"step": "Ti(N(CH3)2)2Cl* → Ti(N(CH3)2)Cl* + N(CH3)2*", "face": "Ti₅Si₃(0001)", "about": "Part of a network of reactions for the thermal atomic layer deposition of Ti5Si3 on itself. The slab was cut from the crystal at rev-vdW-DF2's lattice (a = 7.444, c = 5.105 Å), and is 7.7 Å thick, with its lowest 53% of atoms held and Si and Ti outermost. In rev-vdW-DF2 it had the lowest surface energy of 13 endings of 3 low-index faces that aren't polar, each in its smallest cell, at chemical potentials midway between those of the film's equilibria with its two neighbouring solids. It's a magnet in rev-vdW-DF2, with up to 0.3 μB on an atom, and the learned potentials that proposed its structures take no spin. In rev-vdW-DF2's tests of this slab with Cl, CO and an adatom, a finer k-mesh than the energies' moved an energy of adsorption by up to 0.005 eV (0.2%), and more held layers by 0.08 eV (3.8%), where the percentages are of those energies' mean size. The moments lie in the slab's held underside, and the calculated crystal has none. They vary by a few μB a cell with the method and the k-mesh, at little cost in energy. r²SCAN+rVV10 would make the clean slab a stronger magnet, and 10 meV an atom lower than without spin, but that state isn't used.", "method": "Plane-wave PAW DFT in our DFT code. rev-vdW-DF2 made the structures and vibrations, from starts that learned potentials proposed, and r²SCAN+rVV10, optB88-vdW and RPBE are single points on those structures. optB88-vdW is close kin to rev-vdW-DF2, so their agreement shows little, and RPBE has no dispersion, so it binds large fragments too weakly. A star marks what is adsorbed. Each fragment is alone in its cell on a clean face, where a film that grows is crowded and rough. Energies are electronic, with no zero-point energy unless they say so. The slab is Ti54Si36, with its lowest 48 atoms held, in a cell of 1.44 nm² by 25 Å, with a dipole correction. Its k-mesh is 2×2 shifted for structures and 3×3 shifted for energies, which are extrapolated from a Gaussian smearing of 0.2 eV. Each energy had a search for lower electronic states. rev-vdW-DF2's also tested for a magnet, and the other methods have spin only where it found one. Wavenumbers are with the slab held still, so by the reduced mass the stretch of a bond to one of its atoms is too low, by up to about half where that atom is much the lighter. Reactants and products are each at their lowest found, and apart, from runs that aren't among those timed here. Atoms count as bonded within 1.22 times the sum of their covalent radii plus 0.1 Å, and hollows of different stacking aren't told apart.", "search": "The learned potential PET-MAD began 18 scans and 40 guesses with the bonds half made, and refined the lowest, which it also tried at 24 other places. Another learned potential climbed from 32 copies of the lowest tops. DFT tried 2 of the lowest paths, and a lower one may exist. Moves between sites and conformers are taken to be faster than the step. One calculator jumped between all these structures, which is the likely cause of any warning on its trajectory's energy.", "known_errors": ["Against 15 barriers of small molecules on Ru, Rh, Ir and NiAl, derived from measurements (three are those of functionals that match molecular beams, one of them RPBE), the mean absolute error was 0.41 eV (46% of the mean size) in rev-vdW-DF2, 0.50 (55%) in r²SCAN+rVV10, 0.35 (39%) in optB88-vdW and 0.16 (18%) in RPBE. On average rev-vdW-DF2 put the 7 from the gas 0.56 eV (77%) too low, the 5 splittings on the surface 0.29 eV (31%) too low and the 3 recombinations 0.28 eV (22%) too high. In rev-vdW-DF2, 29 differences between them of over 0.2 eV (0.87 on average) were 58% off, and 86% had the right sign. So rev-vdW-DF2 missed our pass mark (0.2 eV and 25%, with differences under 50% off and 85% right in sign). RPBE met it. Trends between faces are barely tested. No measured case had a halogen, a precursor or a large ligand, or was on Mo or a silicide.", "In all 26 whole reactions that were checked against tabulated enthalpies (of metal halides, carbonyls and RuO₄), all four methods put the way from the gaseous precursor to the film too far uphill, by a mean 1.6 to 1.9 eV a molecule (47% to 57% of the mean size). Their spread doesn't show this error, and how it's shared among the steps is unknown.", "A random 162 steps were searched again on PET-MAD alone, about three times as hard and from another seed. In rev-vdW-DF2 its top was over 0.1 eV lower (about 14% of a typical barrier) in 24, and that much higher in 11. Only 10 of the lower ones were converged saddles that lead to the products, and those were at most 0.5 eV lower.", "As a test of the program alone, VASP made r²SCAN+rVV10 single points on the same structures for 1099 steps of smaller fragments without spin. Its barriers differed from our DFT code's by a mean 0.004 eV (0.6% of their mean size), and by at most 0.03."], "outcome": "The top is a saddle that was converged on DFT's forces, with a negative curvature along its mode. DFT relaxations from its two sides gave the structures before and after it. Those could stop at 0.05 eV/Å, so either may be a shelf and no true minimum.", "top_above_the_reactants_eV": {"rev-vdW-DF2": 0.56, "r²SCAN+rVV10": 0.64, "optB88-vdW": 0.59, "RPBE": 0.49, "range": "0.15 eV, 26% of their mean size (0.08 eV without RPBE)"}, "reaction_energy_eV": {"rev-vdW-DF2": -0.11, "r²SCAN+rVV10": -0.12, "optB88-vdW": 0.04, "RPBE": 0.14, "range": "0.26 eV, 254% of their mean size (0.16 eV without RPBE)", "signs": "differ"}, "rates": {"about": "By transition-state theory, at kT/h over the highest in free energy of the top and the two sides, with no tunnelling, diffusion or count of equivalent paths. Where two fragments meet, a constant is per site, and is to be multiplied by both coverages. The adsorbate's atoms vibrate harmonically on a rigid slab, with imaginary modes and those under 50 cm⁻¹ raised to that, which understates the entropy of what is loosely bound.", "°C": [200, 300, 400], "forward": {"rev-vdW-DF2_zero_point_change_to_the_top_eV": -0.04, "rev-vdW-DF2_prefactor_over_the_top_at_300_°C_per_s": "1.1e+13", "log10_rate_constant_per_s": {"rev-vdW-DF2": [7.5, 8.5, 9.2], "r²SCAN+rVV10": [6.7, 7.8, 8.6], "optB88-vdW": [7.2, 8.2, 9.0], "RPBE": [8.2, 9.1, 9.7], "range": [1.5, 1.3, 1.1], "range_without_RPBE": [0.8, 0.7, 0.6]}}, "backward": {"rev-vdW-DF2_zero_point_change_to_the_top_eV": -0.01, "rev-vdW-DF2_prefactor_over_the_top_at_300_°C_per_s": "2.7e+13", "log10_rate_constant_per_s": {"rev-vdW-DF2": [6.3, 7.6, 8.5], "r²SCAN+rVV10": [5.4, 6.9, 7.9], "optB88-vdW": [7.6, 8.7, 9.4], "RPBE": [9.7, 10.4, 10.9], "range": [4.3, 3.5, 3.0], "range_without_RPBE": [2.2, 1.8, 1.5]}}}, "in_rev-vdW-DF2": {"apart": {"Ti(N(CH3)2)2Cl*": "Ti to 3 Si and 4 Ti; N to 1 Ti (×2); Cl to 1 Ti", "Ti(N(CH3)2)Cl*": "Ti to 3 Si and 4 Ti; N to 1 Ti; Cl to 1 Ti", "N(CH3)2*": "C to 1 Ti (×2); H to 1 Ti (×2); N to 3 Ti"}, "along_the_path": {"before": {"eV_against_the_top_on_the_structures_mesh": -0.58, "parting_Ti1–N6_Å": 2.13, "bonded": "Ti to 3 Si and 4 Ti; N to 1 Ti (×2); Cl to 1 Ti"}, "top": {"eV_against_the_top_on_the_structures_mesh": 0.0, "parting_Ti1–N6_Å": 3.46, "bonded": "Ti to 3 Si and 4 Ti; N to 1 Ti (×2); Cl to 1 Ti"}, "after": {"eV_against_the_top_on_the_structures_mesh": -0.63, "parting_Ti1–N6_Å": 4.45, "bonded": "Ti to 3 Si and 4 Ti; C to 1 Ti (×2); H to 1 Ti (×2); N to 3 Ti; N to 1 Ti; Cl to 1 Ti"}}, "at_the_top": {"bonds_to_the_slab_Å": {"Ti1–Ti(s)": [2.59, 2.92, 3.05, 3.24], "Ti1–Si(s)": [2.61, 2.71, 2.88], "N6–Ti(s)": [1.98], "N15–Ti(s)": [2.16], "Cl20–Ti(s)": [2.52]}, "own_bonds_Å": {"C2–N6": 1.47, "N6–C7": 1.45, "Ti1–N15": 2.12, "C11–N15": 1.48, "N15–C16": 1.48, "Ti1–Cl20": 2.41}, "bader_charge_e": -0.54, "bader_charges_e": {"Ti1": 1.29, "C2": 0.3, "N6": -1.14, "C7": 0.31, "C11": 0.29, "N15": -1.17, "C16": 0.28, "Cl20": -0.69}, "work_function_eV": {"clean": 4.54, "with_it": 3.86}, "d_band_centre_of_the_bonded_atoms_when_clean_eV": 1.02, "moment_of_the_cell_μB": {"clean": 2.07, "with_it": 0.95}, "largest_move_of_a_slab_atom_Å": 0.31, "wavenumbers_cm-1": "28i 80 85 87 89 103 121 128 150 163 170 191 198 209 215 263 266 280 290 299 335 357 487 494 880 899 999 1012 1048 1062 1075 1097 1099 1108 1186 1198 1358 1376 1388 1403 1407 1412 1420 1428 1434 1437 1446 1459 2777 2863 2865 2880 2886 2908 2909 2916 2929 2979 2989 3018", "structure_Å": "Ti1 0.00 0.00 1.31; C2 -3.02 2.39 2.84; H3 -3.68 1.63 2.40; H4 -3.64 3.25 3.14; H5 -2.56 1.96 3.75; N6 -1.97 2.78 1.88; C7 -1.05 3.71 2.52; H8 -0.16 3.91 1.88; H9 -0.62 3.28 3.45; H10 -1.55 4.66 2.80; C11 0.79 -2.52 2.88; H12 0.53 -3.55 3.19; H13 1.02 -1.94 3.79; H14 1.69 -2.57 2.25; N15 -0.34 -1.91 2.14; C16 -1.51 -1.96 3.04; H17 -1.27 -1.51 4.02; H18 -1.83 -3.00 3.23; H19 -2.37 -1.42 2.61; Cl20 1.80 1.12 2.44; Ti(s) -0.11 0.11 -1.28; Ti(s) -2.22 2.02 0.07; Ti(s) 2.55 1.09 0.04; Ti(s) -0.58 -2.59 0.10; Si(s) -2.25 -0.65 -0.06; Si(s) 0.29 2.39 -0.28; Si(s) 1.72 -1.30 -0.16"}}, "doubts": ["Some of these results are doubtful; see the notes after them."], "notes_on_the_results": {"doubts": ["Ti(N(CH3)2)2Cl* has no spin in r²SCAN+rVV10, which would make the slab a stronger magnet. Its energy includes rev-vdW-DF2's change with spin less the clean slab's, of -0.04 eV.", "Ti(N(CH3)2)2Cl* had the program's warning on its electronic state: unconfirmed state.", "Ti(N(CH3)2)Cl* has no spin in r²SCAN+rVV10, which would make the slab a stronger magnet. Its energy includes rev-vdW-DF2's change with spin less the clean slab's, of -0.04 eV.", "Ti(N(CH3)2)Cl* had the program's warning on its electronic state: unconfirmed state.", "N(CH3)2* has no spin in r²SCAN+rVV10, which would make the slab a stronger magnet. Its energy includes rev-vdW-DF2's change with spin less the clean slab's, of -0.04 eV.", "N(CH3)2* had the program's warning on its electronic state: unconfirmed state.", "The top has no spin in r²SCAN+rVV10, which would make the slab a stronger magnet. Its energy includes rev-vdW-DF2's change with spin less the clean slab's, of -0.04 eV.", "The top had the program's warning on its electronic state: changed order, unconfirmed state."]}, "run_times": ["a search for a fragment's poses with the learned potential PET-MAD (110 atoms): 966 s on 16 vCPUs (Intel Xeon).", "a search for a step's saddles with the learned potential PET-MAD (110 atoms): 1,260 s on 16 vCPUs (AMD EPYC).", "rev-vdW-DF2 search for a saddle and its ends in our DFT code, with the learned potential PET-MAD choosing the steps (110 atoms): 10,523 s on 16 vCPUs (Intel Xeon).", "rev-vdW-DF2 relaxation of a slab in our DFT code (90 atoms): 360 s on 16 vCPUs (AMD EPYC).", "rev-vdW-DF2 single point on a slab in our DFT code, with a search for lower electronic states, 4 runs (90 to 110 atoms): 38 to 9,352 s each on 16 vCPUs (AMD EPYC, Intel Xeon).", "r²SCAN+rVV10 single point on a slab in our DFT code, with a search for lower electronic states, 2 runs (90 to 110 atoms): 285 to 334 s each on 16 vCPUs (Intel Xeon).", "optB88-vdW single point on a slab in our DFT code, with a search for lower electronic states (90 atoms): 889 s on 16 vCPUs (AMD EPYC).", "RPBE single point on a slab in our DFT code, with a search for lower electronic states (90 atoms): 1,175 s on 16 vCPUs (AMD EPYC).", "searches for saddles and their ends with a learned potential, and not DFT (110 atoms): 44 s on one shared H100.", "rev-vdW-DF2 single point on a slab in our DFT code, with a search for lower electronic states (110 atoms): 1,063 s on 32 vCPUs (AMD EPYC).", "optB88-vdW single point on a slab in our DFT code, with a search for lower electronic states (110 atoms): 420 s on 32 vCPUs (AMD EPYC).", "RPBE single point on a slab in our DFT code, with a search for lower electronic states (110 atoms): 639 s on 32 vCPUs (AMD EPYC).", "rev-vdW-DF2 force constants of an adsorbate by finite differences in our DFT code, 4 runs (110 atoms): 1,150 to 2,220 s each on 16 vCPUs (AMD EPYC, Intel Xeon)."]}